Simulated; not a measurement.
{"formula": "Na2MgGeBr6", "space_group": "R3", "property": "orbital make-up of the electronic states", "method": {"name": "r²SCAN+rVV10, with Löwdin's projections of the states", "program": "our DFT code", "known_error": "In our tests on 61 crystals, our DFT code and VASP agreed within 0.05 eV on a centre and 1 point on a share nine times in ten, but another choice of orbitals often changes a share by 10 to 60% of itself, and typically moves a centre by 0.1 eV, or by 0.3 for an early metal's d and 0.7 for a metal's p."}, "notes": ["Our DFT code projects the states on free atoms' orbitals, made orthogonal by Löwdin's method, and our own script averages over energy, so counts and shares are approximate.", "A shell's centre is the mean energy of the middle 80% of its filled states, over all its element's atoms, and its marks are the means around their 10% and 90% points. Its count includes its share of the bonds, so a formally empty shell has one too.", "Energies are from the valence-band top, and states are counted down to −17 eV. A shell may have gaps between its marks, so its centre is a mean and needn't be a level. Weight in a distant band can pull a mark far out, and the centre too.", "The shares of the highest filled and the lowest empty state are means over any states that are degenerate with them. Those within 0.3 eV can differ, since a flatter band nearby can outweigh that state.", "The rest of the states lies in shells that aren't named, such as most elements' outer s, or in no orbital, as between the atoms. Most metals' empty p shells aren't projected on, so their neighbours' counts and shares take in part of that weight.", "These states are calculated without spin–orbit coupling, which would split Br 4p.", "The remaining notes are on the crystal's structure and ground state.", "The gap of a halide in r²SCAN+rVV10 is typically 25 to 35% too narrow, by our tests."], "structure": {"cell": {"a": 7.103, "c": 18.95}, "sites": [["Na", "3a", 0, 0, 0], ["Na", "3a", 0, 0, 0.4944], ["Mg", "3a", 0, 0, 0.6949], ["Ge", "3a", 0, 0, 0.1968], ["Br", "9b", 0.002, 0.3695, 0.4339], ["Br", "9b", 0.0449, 0.695, 0.2709]], "relaxed_in": "r²SCAN+rVV10", "starting_structure": "a calculated one from the Alexandria database"}, "values": {"filled_shells": {"Ge 4s": {"electrons_per_atom": 2.0, "centre_eV": -5.86, "lower_mark_eV": -8.4, "upper_mark_eV": -0.1}, "Ge 4p": {"electrons_per_atom": 1.6, "centre_eV": null, "lower_mark_eV": null, "upper_mark_eV": -1.9}, "Br 4p": {"electrons_per_atom": 5.6, "centre_eV": -1.79, "lower_mark_eV": -3.4, "upper_mark_eV": -0.8}}, "shares_within_0.3_eV_of_the_valence_band_top_percent": {"Br 4p": 77, "Ge 4s": 20, "the rest": 2}, "shares_within_0.3_eV_of_the_conduction_band_bottom_percent": {"Ge 4p": 58, "Br 4p": 15, "the rest": 27}, "shares_of_the_highest_filled_state_percent": {"Br 4p": 77, "Ge 4s": 21, "the rest": 2}, "shares_of_the_lowest_empty_state_percent": {"Ge 4p": 57, "Br 4p": 13, "the rest": 31}}, "ground_state": {"method": "r²SCAN+rVV10", "program": "our DFT code", "energy_above_hull_meV_per_atom": 44, "magnetic_order": "none"}, "notes_on_the_results": {"notes": ["Part of Ge 4p lies far down, among the s bands, which pull its lower mark down to −13.6 eV, and can pull its centre too, which comes out at −4.09 eV, so neither is given as a value."]}, "run_times": {"this_property": ["Our DFT code, r²SCAN+rVV10 single point with density of states (10 atoms, 5×5×5 k-mesh, 10×10×10 k-mesh for the density of states): 57 s on 16 vCPUs (Intel Xeon)."]}}